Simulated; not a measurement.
{"formula": "GaP", "space_group": "F-43m", "property": "the elastic constants, and the bulk, shear and Young's moduli", "method": {"name": "small strains, starting from the crystal as relaxed in optB86b-vdW", "program": "VASP 6.6.1", "run_in": "optB86b-vdW", "as_run": ["VASP strained the relaxed crystal, in optB86b-vdW."], "in_general": "The cell is strained slightly along each independent direction, its atoms are relaxed, and the elastic constants are read from the stresses, in the ground state's own method and magnetic order. The moduli are Hill's means for a dense polycrystal at 0 K. They say how a perfect crystal gives at first, and nothing of when it yields or breaks. Our DFT code, VASP or ABINIT gives the forces and stresses, and our own scripts fit the constants to them. Outside our DFT code they also relax the atoms, and they correct VASP's stress for its cutoff."}, "notes": ["VASP strained the relaxed crystal, in optB86b-vdW."], "values": {"bulk_modulus_in_GPa": 80, "shear_modulus_in_GPa": 51, "Young's_modulus_in_GPa": 127}, "structure": {"cell": {"a": 5.478}, "sites": [["Ga", "4a", 0, 0, 0], ["P", "4c", 0.25, 0.25, 0.25]], "relaxed_in": "optB86b-vdW", "starting_structure": "a measured one from the Crystallography Open Database"}, "notes_on_the_results": {"notes": ["Elastic constants in GPa (atoms relaxed under strains of about 1%): C₁₁ = 128, C₁₂ = 55.6, C₄₄ = 65.0.", "A polycrystal, by Hill's mean: bulk modulus 79.7 GPa, shear modulus 51.3 GPa, Young's modulus 127 GPa, Poisson's ratio 0.23."]}, "run_times": {"this_calculation": ["The learned potential PET-OMat, finite-difference Hessian to precondition DFT's relaxation, 2 runs (2 atoms): 7 to 8 s each on 4 vCPUs (AMD EPYC).", "VASP, optB86b-vdW relaxation in a fixed cell for the elastic constants, 2 runs (2 atoms, 432 k-points, 2 steps): 23 to 24 s each on 16 vCPUs (AMD EPYC).", "Together these used 14 vCPU-minutes."]}}